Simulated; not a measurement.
{"formula": "CsSnCl3", "space_group": "Pm-3m", "property": "spin–orbit splittings at the band edges", "method": {"name": "r²SCAN with spin–orbit coupling", "program": "dft", "known_error": "In our tests on 11 semiconductors with no atom heavier than tellurium, r²SCAN's split-off energies were typically 5% under the measured ones (in Carrier and Wei, arXiv:cond-mat/0403409), while its gaps are usually too narrow, and its spin splittings have had only one test against measurement (Sakano et al., arXiv:1205.3005)."}, "notes": ["The bands, and so the gap, were made self-consistent with spin–orbit coupling, with no atom moved.", "The crystal has an inversion, which with time reversal keeps every level twofold, so no band's spins are split.", "The remaining notes are on the crystal's structure and ground state.", "A real form can lie above another if it is made at high pressure or temperature. DFT can also misrank two forms, as r²SCAN puts rutile above anatase, and hcp Co above bcc.", "With spin–orbit coupling a gap in r²SCAN+rVV10 is usually too narrow, so it needn't be nearer the real one than the gap without."], "caution": "The crystal's structure or ground state is in some doubt; see the notes after the results.", "values": {"r²SCAN_gap_without_the_coupling_eV": 0.84, "r²SCAN_gap_with_the_coupling_eV": 0.49, "valence_top_at": "R", "conduction_bottom_at": "R", "valence_spin_splitting_meV": 0, "valence_spin_splitting_coefficient_α_eV_Å": 0, "conduction_split_off_energy_eV": 0.5, "conduction_spin_splitting_meV": 0, "conduction_spin_splitting_coefficient_α_eV_Å": 0}, "measured": ["The measured band gap is 2.88 eV, at an unstated temperature, by optical absorption, on a film, taken here to be of the form with space group Pm-3m (Tao et al., arXiv:1902.06646, 2019).", "A measured gap includes the effects of vibrations and of spin–orbit coupling, which usually narrow it, and an optical one is lower again by the exciton's binding. Where the gap is indirect, a value that isn't said to be direct or indirect may be the lowest direct gap.", "Measured: band gap 2.83 eV (cubic perovskite, powder, 300 K, UV-visible diffuse reflectance).", "Measured: optical gap 2.83 eV (at room temperature, by diffuse reflectance, on a powder)."], "structure": {"cell": {"a": 5.521}, "sites": [["Cs", "1a", 0, 0, 0], ["Sn", "1b", 0.5, 0.5, 0.5], ["Cl", "3c", 0, 0.5, 0.5]], "relaxed_in": "r²SCAN+rVV10", "starting_structure": "a calculated one from the Materials Project"}, "ground_state": {"method": "r²SCAN+rVV10", "program": "dft", "energy_above_hull_meV_per_atom": 27, "magnetic_order": "none"}, "notes_on_the_results": {"notes": ["Without the coupling, the conduction edge at R is a threefold level. With it, the edge there is twofold, counting spins, and a fourfold level lies 505 meV higher, which is the split-off energy.", "Without the coupling, the valence edge isn't a threefold level that lies clear of the other bands, so it gets no split-off energy.", "The remaining notes are on the crystal's structure and ground state.", "The crystal lies 27 meV per atom above another structure of this formula, a measured one (COD 1527954) in space group P2_1/c.", "At its size, the gap in r²SCAN+rVV10 is typically 20 to 40% too narrow, by our tests, and can be under half the real one."]}, "run_times": {"this_property": ["r²SCAN single point, 2 runs (5 atoms): 5 s (256 k-points) and 6 s (54 k-points) on 4 vCPUs (AMD EPYC).", "r²SCAN single point with band energies, 2 runs (5 atoms, 128 k-points): 6 s (bands at 48 k-points) and 6 s (bands at 2 k-points) on 4 vCPUs (AMD EPYC).", "r²SCAN+SOC single point with band energies (5 atoms, 5×5×5 k-mesh, with a search for the band edges over many further k-points): 6 s on 16 vCPUs (AMD EPYC).", "Together these used 3.1 vCPU-minutes."]}}